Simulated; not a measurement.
{"formula": "SrSeO4", "space_group": "P2_1/c", "property": "point defect", "of": {"defect": "Sm on Sr's site"}, "method": {"name": "HSE06 supercell at one k-point, with the atoms held where r²SCAN left them after a search in PBEsol, and corrected for its size, with the 4f electrons of Sm held in the core, as many as Sm³⁺ has", "program": "VASP 6.6.1, with our DFT code for the band gap and the permittivities, and pydefect 0.10.1 for the correction", "known_error": "This sort of defect wasn't checked systematically, but donors' levels deeper than 0.1 eV were 0.3 eV from measured ones on average, and anion vacancies' 0.5 eV; any level at which the 4f shell of Sm gains or loses an electron is missing, and so is any charge that needs one."}, "notes": ["Charges from +1 to −1 were calculated, in a supercell of 72 atoms whose images lie 10.1 Å apart. There, at one mean-value k-point, away from Γ, VASP relaxed eleven defect structures with PBEsol, and then, with r²SCAN, the best at each charge that the defect held. A relaxation stops, often at its first step in the second functional, once it is predicted to gain under 4 meV more in the first or 8 meV in the second, and that gain is counted. One that runs out of steps may have up to 50 meV left. The size correction (after Kumagai and Oba) uses a static permittivity of 7.4 to 9.6 by axis.", "The 4f electrons of Sm are held in the core, so any band edge, level or trapping that they would bring is left out.", "This Sm has its usual valence at a charge of +1, so at −1 the last electrons may be trapped on the host's atoms beside it. Only the nearest neighbours are listed, so longer bonds may be left out.", "The remaining notes are on the crystal's structure and ground state.", "The gap in r²SCAN is typically 20 to 30% too narrow, by our tests."], "caution": "Some of these results are doubtful; see the notes after them.", "values": {"host_band_gap_eV": 5.96, "stable_charges": [1, -1], "transition_levels": [{"charges": "+1/-1", "above_valence_band_eV": 4.52, "below_conduction_band_eV": 1.44}]}, "structure": {"cell": {"a": 6.871, "b": 7.355, "c": 8.665, "beta": 127.03}, "sites": [["Sr", "4e", 0.1787, 0.1567, 0.2795], ["Se", "4e", 0.3085, 0.665, 0.1935], ["O", "4e", 0.1165, 0.6621, 0.6148], ["O", "4e", 0.1913, 0.5047, 0.2469], ["O", "4e", 0.3287, 0.6099, 0.0194], ["O", "4e", 0.4108, 0.2152, 0.1241]], "relaxed_in": "r²SCAN", "starting_structure": "a measured one from the Crystallography Open Database"}, "ground_state": {"method": "r²SCAN", "program": "our DFT code", "energy_above_hull_meV_per_atom": 0, "magnetic_order": "none"}, "notes_on_the_results": {"notes": ["VASP then ran HSE06 on three of the defect's structures and on the perfect cell, with the atoms held. Those are the states that were stable in r²SCAN or might become so, and the hybrid hasn't tested any other charge. The valence-band top is the perfect cell's highest level, moved by r²SCAN's step from its k-point to the true top, and the gap of 6.0 eV is HSE06's by our DFT code.", "As the Fermi level rises through the gap, the defect's charge goes from +1 to −1. (+1/−1) lies 4.52 eV above the valence-band top and 1.44 eV below the conduction-band bottom. It takes more than one electron at once (negative U), and there the charge 0 lies 0.23 eV higher.", "Counting from the valence-band top, the study from r²SCAN's energies, in the same gap, has (+1/−1) at 4.39 eV.", "At a charge of +1, it has 9 O at 2.43 to 2.85 Å, where Sr had 9 O at 2.57 to 2.99 Å. At a charge of −1, it has 8 O at 2.16 to 2.84 Å, where Sr had 9 O at 2.57 to 2.99 Å (of which 1 O is now 2.92 Å away), and lies 0.3 Å off the site, and 2 O atoms have moved 0.7 to 0.9 Å off their sites.", "At a charge of −1, HSE06 leaves a force of 1.1 eV/Å, net of any in the perfect cell, on an atom, so that state might gain up to some tenths of an eV by relaxing.", "HSE06 often makes so wide a gap too narrow, by a few tenths of an eV or, in the widest, by over 2 eV, so levels may lie further from one edge or both than is given, and one just inside the true gap may be missed."]}, "run_times": {"this_property": ["Our DFT code, r²SCAN single point (24 atoms, 36 k-points): 11 s on 4 vCPUs (AMD EPYC).", "Our DFT code, HSE06 single point with band energies (24 atoms, 20 k-points, bands at 1 k-point): 1.7 min on 16 vCPUs (Intel Xeon).", "Our DFT code, r²SCAN single point with band energies (24 atoms, 60 k-points, bands at 4 k-points): 24 s on 4 vCPUs (Intel Xeon Platinum 8488C).", "Our DFT code, r²SCAN DFPT Γ-point phonons, permittivity and Born charges with their ground state (24 atoms, 36 k-points, further k-points of its own for the field's response): 53 s on 16 vCPUs (AMD EPYC).", "pydefect, finite-size charge corrections, 12 runs: 2 to 4 s each on 4 vCPUs, summing to 37 s.", "Its runs, timed or not, include those on the perfect crystal, and the semilocal search for the defect's structures."]}}